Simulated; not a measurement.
{"formula": "Fe2OBr2", "space_group": "Fddd", "property": "refractive index and optical absorption", "method": {"name": "r²SCAN+U by independent particles, moved to HSE06's gap, without excitons, local fields, phonons or spin–orbit coupling", "program": "dft", "known_error": "We have no test on magnets, and in our tests on 54 other crystals with direct gaps over 1.2 eV, it missed the refractive index measured below the gap by 3% on average."}, "notes": ["In a magnet one shift for all transitions is crude, and those within an ion's own shell, which colour many such crystals, are missing.", "The onsets share the error of HSE06's gap. In our tests on 44 magnetic insulators of 3d metals, HSE06 missed the measured gap, mostly an edge of absorption, by 0.7 eV on average, and was usually too wide.", "Coordinates of k are in the reciprocal axes of the conventional cell.", "The remaining notes are on the crystal's structure and ground state.", "In our tests on five chlorides and bromides, the gap in r²SCAN with a U was up to 1.5 eV too narrow.", "r²SCAN+U can choose the wrong magnetic order, or give one to a crystal that really has none."], "caution": "The crystal's structure or ground state is in some doubt; see the notes after the results.", "values": {"refractive_index_at_long_wavelengths": 2.12, "electronic_permittivity": 4.49, "refractive_index_at_589_nm": 2.19, "refractive_index_at_589_nm_by_polarisation": {"along a": 2.2, "along b": 2.21, "along c": 2.18}, "birefringence_at_long_wavelengths": 0.039, "birefringence_at_589_nm": 0.035, "abbe_number": 20, "onset_of_direct_absorption_at_1_per_μm_eV": 3.51, "onset_above_band_gap_eV": 0.32, "onset_of_direct_absorption_at_10_per_μm_eV": 4.05, "direct_absorption_at_589_nm_per_μm": 0, "efficiency_of_an_ideal_solar_cell_0.5_μm_thick_by_direct_absorption_percent": 1.4}, "structure": {"origin_choice": 2, "cell": {"a": 6.649, "b": 10.247, "c": 11.043}, "sites": [["Fe", "16c", 0, 0, 0], ["O", "8a", 0.125, 0.125, 0.125], ["Br", "16f", 0.125, 0.4493, 0.125]], "relaxed_in": "r²SCAN+U (U = 2.5 eV on Fe)", "starting_structure": "a calculated one from the Alexandria database"}, "ground_state": {"method": "r²SCAN+U", "program": "dft", "energy_above_hull_meV_per_atom": 49, "magnetic_order": "antiferromagnetic"}, "notes_on_the_results": {"notes": ["Every transition is moved up by 0.56 eV, which makes the least direct gap 3.21 eV, as in HSE06. That is also its band gap, to within 0.02 eV.", "The transition across r²SCAN+U's least direct gap, at the zone-boundary point k = (0, 1, 0), is weak: its Kane energy 2|p|²/m is 0.09 eV, as a mean over polarisations (0.00 along a, 0.00 along b and 0.27 along c). The first transition at that point whose mean Kane energy is 1 eV or more lies 1.46 eV higher.", "Direct absorption that is under 1 per μm, but can still matter in a thick piece, begins at the least direct gap of 3.21 eV.", "Some polarisation reaches 1 per μm at 3.39 eV, and at 3.75 eV all of them do, a spread of 0.35 eV. By axis, it is first reached at 3.52 eV along a, 3.75 eV along b and 3.39 eV along c.", "Up to 10 eV, the mean ε₂, smoothed by 0.1 eV, has peaks of 3.7 at 5.1 eV and 5.5 at 8.9 eV.", "Sunlight (AM1.5G) offers 1.1 mA/cm² above the band gap of 3.19 eV, of which a film 500 nm thick on a mirror, with no reflection at its front, absorbs 0.5. With only the radiative loss of a perfect absorber with that gap, a film's efficiency would be 1.4%.", "The remaining notes are on the crystal's structure and ground state.", "The lowest calculated mixture of competing phases rests on the fitted energy of Fe, with which that metal's compounds are usually off by 0.1 eV for each of its atoms, and seldom by over 0.3. Alloys and other metal-rich compounds of Fe are left out in r²SCAN+U, and one of them might lower the mixture."]}, "run_times": {"this_property": ["HSE06 single point with band energies (10 atoms, 32 k-points, bands at 2 k-points, spin-polarised): 22 s on 16 vCPUs (AMD EPYC).", "r²SCAN+U single point with independent-particle optics (10 atoms, 6×6×6 k-mesh, 110 bands, k·p interpolation between the k-points, spin-polarised): 29 s on 16 vCPUs (AMD EPYC).", "r²SCAN+U single point with independent-particle optics (10 atoms, 6×6×6 k-mesh, 1 k-point for the optics, 39 empty bands, spin-polarised): 20 s on 16 vCPUs (AMD EPYC).", "Together these used 19 vCPU-minutes."]}}